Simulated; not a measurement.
{"formula": "C16H17NO3S", "space_group": "P-1", "property": "electric field gradients and quadrupole couplings", "method": {"name": "r²SCAN+rVV10", "program": "dft", "known_error": "In our tests on 74 crystals, 83 quadrupole couplings of various elements lay typically 10% from the measured ones, and within 25% four times in five, though small ones can be far off."}, "notes": ["The gradients are for atoms at rest. Vzz is the tensor's principal value of largest size. A coupling is the size of eQVzz/h, for the isotope's tabulated quadrupole moment Q (Stone, IAEA, INDC(NDS)-0833, 2021). A site's number counts its element's sites in the structure's order.", "Our tests had no ²H, and no ¹⁴N in a molecule. Where water or a CH₃, NH₃ or NH₄ group turns, a measured coupling is an average, and can be far smaller.", "The remaining notes are on the crystal's structure and ground state.", "In a crystal of molecules, the gap in r²SCAN+rVV10 was typically 35 to 45% narrower than by G₀W₀ in our tests."], "caution": "Some of these results are doubtful; see the notes after them.", "values": {"sites": {"C1": {"Vzz_1e21_V_per_m2": 0.69, "asymmetry": 0.71}, "C2": {"Vzz_1e21_V_per_m2": 2.94, "asymmetry": 0.11}, "C3": {"Vzz_1e21_V_per_m2": 3.05, "asymmetry": 0.15}, "C4": {"Vzz_1e21_V_per_m2": 2.19, "asymmetry": 0.13}, "C5": {"Vzz_1e21_V_per_m2": 2.98, "asymmetry": 0.17}, "C6": {"Vzz_1e21_V_per_m2": 2.12, "asymmetry": 0.81}, "C7": {"Vzz_1e21_V_per_m2": -2.2, "asymmetry": 0.33}, "C8": {"Vzz_1e21_V_per_m2": 2.9, "asymmetry": 0.09}, "C9": {"Vzz_1e21_V_per_m2": 2.8, "asymmetry": 0.21}, "C10": {"Vzz_1e21_V_per_m2": 3.35, "asymmetry": 0.57}, "C11": {"Vzz_1e21_V_per_m2": 1.73, "asymmetry": 0.87}, "C12": {"Vzz_1e21_V_per_m2": -2.95, "asymmetry": 0.97}, "C13": {"Vzz_1e21_V_per_m2": 0.66, "asymmetry": 0.63}, "C14": {"Vzz_1e21_V_per_m2": 0.97, "asymmetry": 0.44}, "C15": {"Vzz_1e21_V_per_m2": 5.22, "asymmetry": 0.09}, "C16": {"Vzz_1e21_V_per_m2": 2.96, "asymmetry": 0.25}, "H1": {"Vzz_1e21_V_per_m2": 3.01, "asymmetry": 0.05, "isotope": "2H", "quadrupole_coupling_size_MHz": 0.208, "highest_NQR_line_MHz": 0.159}, "H2": {"Vzz_1e21_V_per_m2": 2.92, "asymmetry": 0.07, "isotope": "2H", "quadrupole_coupling_size_MHz": 0.201, "highest_NQR_line_MHz": 0.155}, "H3": {"Vzz_1e21_V_per_m2": 2.98, "asymmetry": 0.08, "isotope": "2H", "quadrupole_coupling_size_MHz": 0.206, "highest_NQR_line_MHz": 0.158}, "H4": {"Vzz_1e21_V_per_m2": 2.91, "asymmetry": 0.07, "isotope": "2H", "quadrupole_coupling_size_MHz": 0.201, "highest_NQR_line_MHz": 0.154}, "H5": {"Vzz_1e21_V_per_m2": 2.82, "asymmetry": 0.07, "isotope": "2H", "quadrupole_coupling_size_MHz": 0.195, "highest_NQR_line_MHz": 0.149}, "H6": {"Vzz_1e21_V_per_m2": 2.87, "asymmetry": 0.07, "isotope": "2H", "quadrupole_coupling_size_MHz": 0.198, "highest_NQR_line_MHz": 0.152}, "H7": {"Vzz_1e21_V_per_m2": 2.8, "asymmetry": 0.02, "isotope": "2H", "quadrupole_coupling_size_MHz": 0.194, "highest_NQR_line_MHz": 0.146}, "H8": {"Vzz_1e21_V_per_m2": 2.77, "asymmetry": 0.02, "isotope": "2H", "quadrupole_coupling_size_MHz": 0.191, "highest_NQR_line_MHz": 0.144}, "H9": {"Vzz_1e21_V_per_m2": 2.95, "asymmetry": 0.15, "isotope": "2H", "quadrupole_coupling_size_MHz": 0.204, "highest_NQR_line_MHz": 0.16}, "H10": {"Vzz_1e21_V_per_m2": 2.81, "asymmetry": 0.03, "isotope": "2H", "quadrupole_coupling_size_MHz": 0.194, "highest_NQR_line_MHz": 0.147}, "H11": {"Vzz_1e21_V_per_m2": 2.79, "asymmetry": 0.03, "isotope": "2H", "quadrupole_coupling_size_MHz": 0.193, "highest_NQR_line_MHz": 0.146}, "H12": {"Vzz_1e21_V_per_m2": 2.66, "asymmetry": 0.09, "isotope": "2H", "quadrupole_coupling_size_MHz": 0.184, "highest_NQR_line_MHz": 0.142}, "H13": {"Vzz_1e21_V_per_m2": 2.83, "asymmetry": 0.03, "isotope": "2H", "quadrupole_coupling_size_MHz": 0.195, "highest_NQR_line_MHz": 0.148}, "H14": {"Vzz_1e21_V_per_m2": 2.76, "asymmetry": 0.03, "isotope": "2H", "quadrupole_coupling_size_MHz": 0.191, "highest_NQR_line_MHz": 0.144}, "H15": {"Vzz_1e21_V_per_m2": 2.74, "asymmetry": 0.02, "isotope": "2H", "quadrupole_coupling_size_MHz": 0.19, "highest_NQR_line_MHz": 0.143}, "H16": {"Vzz_1e21_V_per_m2": 2.73, "asymmetry": 0.09, "isotope": "2H", "quadrupole_coupling_size_MHz": 0.189, "highest_NQR_line_MHz": 0.146}, "H17": {"Vzz_1e21_V_per_m2": 2.81, "asymmetry": 0.03, "isotope": "2H", "quadrupole_coupling_size_MHz": 0.194, "highest_NQR_line_MHz": 0.147}, "O1": {"Vzz_1e21_V_per_m2": -15.0, "asymmetry": 0.02, "isotope": "17O", "quadrupole_coupling_size_MHz": 9.29, "highest_NQR_line_MHz": 2.79}, "O2": {"Vzz_1e21_V_per_m2": 15.0, "asymmetry": 0.43, "isotope": "17O", "quadrupole_coupling_size_MHz": 9.28, "highest_NQR_line_MHz": 2.69}, "O3": {"Vzz_1e21_V_per_m2": -14.3, "asymmetry": 0.25, "isotope": "17O", "quadrupole_coupling_size_MHz": 8.83, "highest_NQR_line_MHz": 2.62}, "N": {"Vzz_1e21_V_per_m2": -3.95, "asymmetry": 0.57, "Vzz_axis": "at 89° to the line to its nearest atom, an H", "isotope": "14N", "quadrupole_coupling_size_MHz": 1.95, "highest_NQR_line_MHz": 1.74}, "S": {"Vzz_1e21_V_per_m2": -18.1, "asymmetry": 0.91, "isotope": "33S", "quadrupole_coupling_size_MHz": 30.5, "highest_NQR_line_MHz": 17.2}}}, "structure": {"cell": {"a": 7.903, "b": 9.672, "c": 10.047, "alpha": 73.88, "beta": 82.89, "gamma": 74.82}, "sites": [["C", "2i", 0.0056, 0.0587, 0.287], ["C", "2i", 0.0453, 0.3184, 0.9027], ["C", "2i", 0.0487, 0.1887, 0.8674], ["C", "2i", 0.0736, 0.8362, 0.6364], ["C", "2i", 0.0782, 0.4411, 0.8014], ["C", "2i", 0.0872, 0.1792, 0.7303], ["C", "2i", 0.103, 0.042, 0.6898], ["C", "2i", 0.1131, 0.4336, 0.6642], ["C", "2i", 0.1191, 0.3034, 0.6291], ["C", "2i", 0.1768, 0.0467, 0.2121], ["C", "2i", 0.226, 0.8724, 0.5711], ["C", "2i", 0.358, 0.8071, 0.4783], ["C", "2i", 0.3683, 0.5242, 0.303], ["C", "2i", 0.4131, 0.7507, 0.9245], ["C", "2i", 0.4408, 0.6353, 0.3423], ["C", "2i", 0.4785, 0.1345, 0.1065], ["H", "2i", 0.0238, 0.7457, 0.6277], ["H", "2i", 0.0181, 0.3229, 1.0099], ["H", "2i", 0.0248, 0.0935, 0.9468], ["H", "2i", 0.0753, 0.5422, 0.8293], ["H", "2i", 0.138, 0.5283, 0.5837], ["H", "2i", 0.1495, 0.2973, 0.5224], ["H", "2i", 0.2454, 0.5765, 0.2516], ["H", "2i", 0.3039, 0.7797, 0.9974], ["H", "2i", 0.3442, 0.0454, 0.5739], ["H", "2i", 0.3465, 0.4353, 0.3929], ["H", "2i", 0.3597, 0.7463, 0.831], ["H", "2i", 0.4606, 0.7255, 0.253], ["H", "2i", 0.4631, 0.4738, 0.231], ["H", "2i", 0.4284, 0.1289, 0.0122], ["H", "2i", 0.4455, 0.9761, 0.8444], ["H", "2i", 0.4354, 0.415, 0.6076], ["H", "2i", 0.4914, 0.6404, 0.972], ["O", "2i", 0.2424, 0.9541, 0.1476], ["O", "2i", 0.3149, 0.6997, 0.4403], ["O", "2i", 0.4937, 0.8476, 0.4371], ["N", "2i", 0.2405, -0.0033, 0.605], ["S", "2i", 0.2895, 0.1814, 0.2221]], "relaxed_in": "r²SCAN+rVV10", "starting_structure": "a measured one from the Crystallography Open Database"}, "ground_state": {"method": "r²SCAN+rVV10", "program": "dft", "energy_above_hull_meV_per_atom": 164, "magnetic_order": "none"}, "notes_on_the_results": {"notes": ["By Löwdin's projections, N's p orbital along the axis of Vzz holds 1.48 electrons, and the two across it 1.25 each on average. These counts move charge from anions to cations, so they compare only between sites with like neighbours, and to about 0.03 electron. In our tests such counts followed large changes of a gradient, but not always those of about 10%.", "Where the asymmetry is near 1, Vzz's sign and axis say little.", "The remaining notes are on the crystal's structure and ground state.", "Its volume ends 9% smaller than in the measured structure from which it began. The calculation leaves out thermal and zero-point expansion."]}, "run_times": {"this_property": ["r²SCAN+rVV10 single point with electric field gradients (76 atoms, 64 k-points): 53 s on 16 vCPUs (Intel Xeon).", "r²SCAN+rVV10 single point (76 atoms, 64 k-points): 85 s on 16 vCPUs (Intel Xeon).", "Together these used 37 vCPU-minutes."]}}